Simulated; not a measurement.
{"material": "amorphous Si₃₉Al₂₈Y₂₅B₈ oxynitride with 49% N", "family": "silicate glasses and oxynitrides", "design": {"base": "Si", "second": "Al", "second_percent": 28, "third": "B", "third_percent": 8, "fourth": "Y", "fourth_percent": 25, "nitrogen": 49}, "nominal_atomic_percent": {"Al": 11.86, "B": 3.39, "N": 28.25, "O": 29.4, "Si": 16.52, "Y": 10.59}, "method": "One cell of this glass, which learned potentials quenched from the melt and DFT then relaxed. One cell's values scatter about the glass's. Springs kept the hot anions from pairing. So fast a quench leaves more disorder than a real glass has, and the composition may really crystallise or unmix. VASP then calculated the cells in r²SCAN+rVV10 at one k-point, without spin. A cell counts as relaxed if no force is over 0.15 eV/Å. A learned potential proposes how the ions follow a strain or a field, and directions in which it slides are pinned. That can leave one cell's modulus a fifth too high. The moduli are Voigt's averages, an upper bound. Neighbours are counted within 1.32 times the cation's usual distance to its three nearest anions, and their means are over the cations. The mean bond length averages each kind of bond's median. The formation energy is from the elements' crystals and molecules, whose runs had their own cutoff and k-meshes, with no correction. The electrons' responses are plain r²SCAN's. The spectrum is of independent electrons on a finer mesh, with the empty bands raised by HSE06's shift. Tauc's line is fitted where α is 30,000 to 200,000 per cm, and no gap is given where it ends well below the cells' lowest transitions. The index is at 633 nm, from ε∞ in a finite field, with that spectrum's dispersion.", "check_against_measurements": {"summary": "Against measurements on dense films and bulk glasses of oxides and oxynitrides, this method's mean error, and its root-mean-square error in a change, were: density 1% low and 5% (45 cases); Young's modulus 18% low and 21% (29 cases); index 1% high and 3% (34 cases); dielectric constant κ 3% low and 37% (76 cases); Tauc gap 13% low and 23% (31 cases, and 1 with no value). Over amorphous materials of all sorts, they were 1% high and 2% for 50 bond lengths, and 1% high and 13% for 53 coordination numbers. No formation energy or thermal conductivity was compared.", "properties": {"density": {"bar": "met", "least_change_taken_as_resolved": "12%"}, "Young's modulus": {"bar": "missed, with an error in a change of 21% (23% among films), against a bar of 11% and 64% for predicting no change", "least_change_taken_as_resolved": "26%"}, "refractive index": {"bar": "missed, with an error in a change of 4.1% among films, against a bar of 3.5% and 19% for predicting no change", "least_change_taken_as_resolved": "7%"}, "dielectric constant κ": {"bar": "missed, with an error in a change of 37% (45% among films), against a bar of 15% and 90% for predicting no change", "least_change_taken_as_resolved": "45%"}, "Tauc gap": {"bar": "missed, with an error in a change of 23%, against a bar of 9% and 39% for predicting no change", "least_change_taken_as_resolved": "26%"}, "mean bond length": {"bar": "missed, with an error in a change of 2.7% among films, against a bar of 2% and 22% for predicting no change", "least_change_taken_as_resolved": "4%"}, "mean coordination number": {"bar": "missed, with an error in a change of 13% (15% among films), against a bar of 10% and 69% for predicting no change", "least_change_taken_as_resolved": "17%"}}}, "caution": "Some of these results are doubtful; see the notes after them.", "atoms_in_the_cell": {"Al": 12, "B": 3, "N": 28, "O": 29, "Si": 16, "Y": 11}, "density_g_per_cm3": 3.716, "youngs_modulus_gpa": 144.101, "mean_coordination": 4.69, "mean_bond_length_angstrom": 1.99, "formation_energy_ev_per_atom": -2.277, "bulk_modulus_gpa": 121.577, "shear_modulus_gpa": 55.319, "failures": [], "structure_from_the_learned_potential": {"cubic_cell_side_angstrom": 10.571, "positions_angstrom": {"Al": [[9.804, 5.442, 3.154], [6.618, 8.568, 3.587], [2.486, 7.356, 0.48], [10.44, 9.602, 7.387], [3.327, 5.467, 8.782], [1.685, 3.366, 8.588], [4.288, 7.354, 3.056], [9.829, 7.747, 4.851], [9.847, 5.996, 0.179], [3.998, 2.188, 1.823], [6.025, 1.995, 7.441], [9.856, 5.19, 5.66]], "B": [[1.886, 1.625, 6.096], [8.904, 5.474, 8.074], [3.041, 4.167, 3.602]], "N": [[0.676, 6.537, 5.504], [9.569, 4.728, 1.487], [3.036, 7.255, 9.281], [7.07, 1.244, 9.156], [5.231, 2.659, 0.383], [8.885, 1.952, 2.397], [6.361, 5.094, 5.771], [7.572, 6.062, 8.257], [3.634, 3.914, 2.346], [8.539, 7.249, 0.181], [1.725, 0.672, 5.209], [4.721, 6.064, 7.731], [9.801, 9.734, 0.724], [6.942, 10.42, 6.855], [5.244, 2.384, 5.719], [5.781, 3.717, 8.248], [9.289, 0.436, 7.803], [7.707, 9.021, 9.318], [6.054, 6.65, 3.243], [8.646, 6.297, 4.547], [6.533, 8.058, 5.369], [2.184, 2.342, 7.166], [8.024, 9.644, 2.87], [4.607, 10.193, 5.411], [5.759, 7.257, 10.016], [3.204, 3.908, 9.715], [9.204, 4.474, 7.128], [0.403, 2.9, 9.767]], "O": [[3.704, 6.608, 1.554], [2.937, 0.865, 1.241], [4.177, 1.25, 3.334], [2.709, 7.823, 3.891], [9.919, 5.785, 8.978], [1.004, 6.403, 0.319], [10.275, 8.541, 8.869], [2.041, 0.07, 9.569], [5.061, 8.992, 2.702], [9.075, 1.058, 4.954], [7.736, 2.23, 6.728], [2.002, 4.993, 7.699], [6.798, 0.759, 1.274], [4.521, 9.901, 10.221], [2.44, 8.999, 1.116], [4.477, 1.615, 8.458], [4.914, 8.8, 7.669], [9.806, 4.006, 4.329], [2.36, 3.386, 4.46], [0.393, 10.499, 2.862], [3.263, 5.49, 4.289], [1.548, 9.112, 7.208], [1.109, 2.524, 2.047], [7.123, 3.973, 2.534], [9.568, 8.918, 6.056], [10.195, 8.053, 3.137], [1.031, 5.714, 3.013], [6.631, 1.178, 3.896], [7.886, 3.088, 0.156]], "Si": [[6.713, 1.891, 0.077], [5.104, 1.088, 4.676], [3.048, 10.197, 0.17], [9.763, 9.44, 2.398], [4.611, 3.003, 9.364], [7.713, 0.765, 2.708], [6.864, 6.426, 4.812], [9.25, 8.709, 10.138], [6.199, 5.225, 7.491], [4.654, 7.492, 8.705], [8.456, 3.453, 1.696], [7.695, 10.438, 8.43], [1.836, 6.44, 4.243], [7.361, 7.238, 9.487], [8.388, 0.732, 6.325], [5.77, 9.262, 6.26]], "Y": [[3.145, 10.525, 7.547], [9.037, 2.735, 8.636], [2.654, 10.094, 3.498], [6.17, 9.167, 0.708], [1.569, 4.271, 1.058], [5.424, 5.082, 1.506], [7.401, 3.277, 4.783], [3.769, 3.992, 6.142], [0.241, 1.999, 3.904], [1.069, 7.052, 7.888], [0.554, 1.078, 0.573]]}}, "structure_relaxed_by_dft": {"cubic_cell_side_angstrom": 10.566, "positions_angstrom": {"Al": [[9.804, 5.441, 3.149], [6.579, 8.583, 3.616], [2.477, 7.361, 0.488], [10.427, 9.589, 7.395], [3.319, 5.474, 8.782], [1.681, 3.371, 8.571], [4.274, 7.334, 3.076], [9.811, 7.729, 4.853], [9.84, 5.983, 0.18], [4.011, 2.191, 1.82], [6.026, 1.987, 7.433], [9.858, 5.174, 5.647]], "B": [[1.891, 1.651, 6.073], [8.891, 5.465, 8.064], [3.057, 4.182, 3.581]], "N": [[0.669, 6.522, 5.491], [9.569, 4.713, 1.489], [3.029, 7.26, 9.284], [7.07, 1.244, 9.164], [5.229, 2.664, 0.377], [8.861, 1.959, 2.428], [6.338, 5.093, 5.769], [7.563, 6.055, 8.246], [3.66, 3.924, 2.334], [8.526, 7.235, 0.185], [1.762, 0.675, 5.201], [4.711, 6.073, 7.73], [9.759, 9.742, 0.725], [6.936, 10.427, 6.859], [5.235, 2.381, 5.726], [5.776, 3.712, 8.242], [9.284, 0.43, 7.81], [7.692, 9.006, 9.307], [6.051, 6.665, 3.249], [8.64, 6.274, 4.542], [6.537, 8.046, 5.392], [2.191, 2.364, 7.148], [8.001, 9.639, 2.88], [4.625, 10.177, 5.4], [5.756, 7.234, 10.028], [3.196, 3.901, 9.694], [9.195, 4.469, 7.11], [0.403, 2.894, 9.762]], "O": [[3.704, 6.623, 1.552], [2.96, 0.877, 1.214], [4.184, 1.255, 3.329], [2.691, 7.831, 3.884], [9.904, 5.761, 8.982], [0.994, 6.411, 0.324], [10.271, 8.534, 8.883], [2.072, 0.065, 9.535], [5.03, 8.993, 2.723], [9.096, 1.025, 4.96], [7.739, 2.238, 6.721], [2.001, 4.999, 7.691], [6.783, 0.758, 1.288], [4.56, 9.872, 10.246], [2.425, 9.015, 1.099], [4.483, 1.598, 8.453], [4.917, 8.803, 7.68], [9.814, 3.998, 4.315], [2.369, 3.407, 4.447], [0.385, 10.492, 2.847], [3.279, 5.516, 4.268], [1.542, 9.103, 7.201], [1.122, 2.503, 2.031], [7.118, 3.994, 2.541], [9.555, 8.869, 6.085], [10.174, 8.047, 3.139], [1.037, 5.707, 3.002], [6.635, 1.183, 3.921], [7.887, 3.075, 0.171]], "Si": [[6.702, 1.885, 0.084], [5.101, 1.088, 4.679], [3.076, 10.197, 0.151], [9.74, 9.435, 2.4], [4.606, 3.0, 9.351], [7.699, 0.767, 2.724], [6.866, 6.421, 4.816], [9.232, 8.699, 10.139], [6.183, 5.224, 7.488], [4.65, 7.493, 8.713], [8.451, 3.447, 1.71], [7.687, 10.433, 8.436], [1.829, 6.442, 4.235], [7.351, 7.228, 9.48], [8.388, 0.736, 6.329], [5.777, 9.257, 6.271]], "Y": [[3.138, 10.536, 7.477], [9.036, 2.754, 8.647], [2.662, 10.087, 3.462], [6.197, 9.139, 0.752], [1.564, 4.256, 1.043], [5.442, 5.114, 1.483], [7.402, 3.295, 4.785], [3.761, 4.017, 6.134], [0.247, 1.989, 3.897], [1.063, 7.048, 7.878], [0.576, 1.05, 0.551]]}}, "notes_on_the_results": {"known_limit": "Over the 6 cells of amorphous Si₃₉Al₂₈Y₂₅B₈ oxynitride with 49% N, 5 of the 20 B atoms have only two neighbours. The learned potential's fast quench often leaves such atoms, so boron's coordination here, and the properties that depend on it, needn't be a real glass's."}, "run_times": ["melt and quench on the learned potential PET-MAD-S 1.6 (with VASP's single points, to correct its pressure), 6 runs (97 to 102 atoms): 6,426 to 9,744 s each on 4 vCPUs (AMD EPYC).", "r²SCAN+rVV10 relaxation in VASP, 6 runs (97 to 102 atoms): 287 to 695 s each on 16 vCPUs (AMD EPYC, Intel Xeon).", "r²SCAN response to a field in VASP, 4 runs (99 to 102 atoms): 773 to 1,303 s each on 16 vCPUs (AMD EPYC, Intel Xeon).", "r²SCAN+rVV10 force constants in VASP, 4 runs (99 to 102 atoms): 456 to 829 s each on 16 vCPUs (AMD EPYC).", "r²SCAN+rVV10 elastic constants in VASP, 6 runs (97 to 102 atoms): 536 to 1,116 s each on 16 vCPUs (AMD EPYC, Intel Xeon).", "HSE06 levels in VASP, 4 runs (99 to 102 atoms): 121 to 705 s each on 16 vCPUs (AMD EPYC, Intel Xeon).", "r²SCAN optical spectrum in VASP, 4 runs (99 to 102 atoms): 423 to 1,318 s each on 16 vCPUs (AMD EPYC, Intel Xeon)."]}